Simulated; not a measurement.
{"formula": "Pd8AgBi2", "space_group": "Immm", "property": "orbital make-up of the electronic states", "method": {"name": "r²SCAN, with Löwdin's projections of the states", "program": "our DFT code", "known_error": "In our tests on 61 crystals, our DFT code and VASP agreed within 0.05 eV on a centre and 1 point on a share nine times in ten, but another choice of orbitals often changes a share by 10 to 60% of itself, and typically moves a centre by 0.1 eV, or by 0.3 for an early metal's d and 0.7 for a metal's p."}, "notes": ["Our DFT code projects the states on free atoms' orbitals, made orthogonal by Löwdin's method, and our own script averages over energy, so counts and shares are approximate.", "A shell's centre is the mean energy of the middle 80% of its filled states, over all its element's atoms, and its marks are the means around their 10% and 90% points. Its count includes its share of the bonds, so a formally empty shell has one too.", "Energies are from the Fermi level, and states are counted down to −12 eV, or −17 for Bi 6s and Bi 6p. A shell may have gaps between its marks, so its centre is a mean and needn't be a level. Weight in a distant band can pull a mark far out, and the centre too.", "Densities of states are of both spins, and are converged to about 5%, except beside narrow peaks and in dips. Those at the Fermi level are averaged over about 0.1 eV, so beside a steep edge they take in its tail.", "The rest of the states lies in shells that aren't named, such as most elements' outer s, or in no orbital, as between the atoms. Most metals' empty p shells aren't projected on, so their neighbours' counts and shares take in part of that weight.", "These states are calculated without spin–orbit coupling, which would split Bi 6p."], "values": {"filled_shells": {"Pd 4d": {"electrons_per_atom": 9.4, "centre_eV": -2.51, "lower_mark_eV": -4.5, "upper_mark_eV": -0.9}, "Ag 4d": {"electrons_per_atom": 9.8, "centre_eV": -4.24, "lower_mark_eV": -5.2, "upper_mark_eV": -1.9}, "Bi 6s": {"electrons_per_atom": 1.7, "centre_eV": -11.47, "lower_mark_eV": -12.3, "upper_mark_eV": -4.5}, "Bi 6p": {"electrons_per_atom": 3.0, "centre_eV": -4.1, "lower_mark_eV": -5.7, "upper_mark_eV": -0.9}}, "states_at_the_fermi_level_per_eV_per_atom": 0.41, "mean_states_per_eV_per_atom_in_ranges_from_the_fermi_level": {"−1.5 to 0 eV": 1.32, "−0.3 to 0 eV": 0.57, "0 to 0.3 eV": 0.35, "0 to 1.5 eV": 0.36}, "shares_at_the_fermi_level_percent": {"Pd 4d": 58, "Bi 6p": 20, "Bi 6s": 4, "Ag 4d": 2, "the rest": 17}, "states_at_the_fermi_level_per_eV_per_atom_of_its_element": {"Pd 4d": 0.32, "Ag 4d": 0.088, "Bi 6s": 0.096, "Bi 6p": 0.44}}, "structure": {"cell": {"a": 4.092, "b": 7.829, "c": 11.981}, "sites": [["Pd", "4g", 0, 0.2537, 0], ["Pd", "4i", 0, 0, 0.1629], ["Pd", "8l", 0, 0.2456, 0.3375], ["Ag", "2b", 0, 0.5, 0.5], ["Bi", "4j", 0.5, 0, 0.3352]], "relaxed_in": "r²SCAN", "starting_structure": "a calculated one from the Alexandria database"}, "ground_state": {"method": "r²SCAN", "program": "our DFT code", "energy_above_hull_meV_per_atom": 22, "magnetic_order": "none"}, "notes_on_the_results": {"notes": ["Within 1.5 eV of the Fermi level the density of states, per eV and atom and averaged over about 0.1 eV, is highest (2.39) at −1.40 eV. Within 1.5 eV of the Fermi level it is lowest (0.29) at +0.45 eV."]}, "run_times": {"this_property": ["Our DFT code, r²SCAN single point with density of states (11 atoms, 10×10×10 k-mesh, 18×18×18 k-mesh for the density of states): 2.4 min on 16 vCPUs (Intel Xeon)."]}}